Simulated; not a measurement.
{"formula": "Fe3SnV2(PO4)6", "space_group": "P1", "property": "orbital make-up of the electronic states", "method": {"name": "r²SCAN+U (U = 2.5 eV on Fe and 1 eV on V), with Löwdin's projections of the states", "program": "our DFT code", "known_error": "In our tests on eleven compounds of Cr to Ni, VASP's U, which acts on other orbitals than our DFT code's, gave the d states 1 to 9 points more of the valence edge, in one made the lowest empty state another band's, and moved the d states' centre up by up to 0.4 eV and the anion's p down by up to 0.6 in the five where those were compared, while another choice of orbitals often changes a share by 10 to 60% of itself."}, "notes": ["Our DFT code projects the states on free atoms' orbitals, made orthogonal by Löwdin's method, and our own script averages over energy, so counts and shares are approximate.", "A shell's centre is the mean energy of the middle 80% of its filled states, over all its element's atoms, and its marks are the means around their 10% and 90% points. Its count includes its share of the bonds, so a formally empty shell has one too.", "Energies are from the Fermi level, and states are counted down to −12 eV, or −17 for Sn 5s. A shell may have gaps between its marks, so its centre is a mean and needn't be a level. Weight in a distant band can pull a mark far out, and the centre too.", "The U lowers the filled states of the shell that it acts on and raises the empty ones, so these figures depend on its size.", "Densities of states are of both spins, and are converged to about 5%, except beside narrow peaks and in dips. Those at the Fermi level are averaged over about 0.1 eV, so beside a steep edge they take in its tail.", "The rest of the states lies in shells that aren't named, such as most elements' outer s, or in no orbital, as between the atoms. Most metals' empty p shells aren't projected on, so their neighbours' counts and shares take in part of that weight.", "These states are calculated without spin–orbit coupling, which would split Sn 5p.", "The remaining notes are on the crystal's structure and ground state.", "r²SCAN+U can choose the wrong magnetic order, or give one to a crystal that really has none.", "With a U, an order of the d orbitals can distort a crystal far more than it really does."], "caution": "Some of these results are doubtful; see the notes after them.", "values": {"filled_shells": {"Fe 3d": {"electrons_per_atom": 5.6, "centre_eV": -7.51, "lower_mark_eV": -9.6, "upper_mark_eV": -3.6}, "Sn 5s": {"electrons_per_atom": 0.6, "centre_eV": -10.51, "lower_mark_eV": -11.9, "upper_mark_eV": -5.6}, "Sn 5p": {"electrons_per_atom": 0.9, "centre_eV": -7.95, "lower_mark_eV": -10.7, "upper_mark_eV": -4.6}, "V 3d": {"electrons_per_atom": 3.2, "centre_eV": -1.95, "lower_mark_eV": -6.6, "upper_mark_eV": -0.2}, "P 3p": {"electrons_per_atom": 1.0, "centre_eV": -7.18, "lower_mark_eV": -9.1, "upper_mark_eV": -4.4}, "O 2p": {"electrons_per_atom": 5.1, "centre_eV": -4.95, "lower_mark_eV": -8.9, "upper_mark_eV": -2.5}}, "states_at_the_fermi_level_per_eV_per_atom": 0.25, "mean_states_per_eV_per_atom_in_ranges_from_the_fermi_level": {"−1.5 to 0 eV": 0.083, "−0.3 to 0 eV": 0.093, "0 to 0.3 eV": 0.093, "0 to 1.5 eV": 0.19}, "shares_at_the_fermi_level_percent": {"V 3d": 86, "O 2p": 10, "Fe 3d": 2, "the rest": 1}, "states_at_the_fermi_level_per_eV_per_atom_of_its_element": {"Fe 3d": 0.06, "Sn 5s": 0.0, "Sn 5p": 0.005, "V 3d": 3.81, "P 3p": 0.007, "O 2p": 0.037}}, "structure": {"cell": {"a": 8.44, "b": 8.45, "c": 8.48, "alpha": 61.06, "beta": 61.1, "gamma": 61.2}, "sites": [["Fe", "1a", 0, 0, 0], ["Fe", "1a", 0.2087, 0.209, 0.2058], ["Fe", "1a", 0.4993, 0.5013, 0.4999], ["Sn", "1a", 0.7101, 0.7123, 0.71], ["V", "1a", 0.3532, 0.3546, 0.3529], ["V", "1a", 0.8579, 0.8598, 0.8568], ["P", "1a", 0.108, 0.808, 0.3967], ["P", "1a", 0.3056, 0.6027, 0.9042], ["P", "1a", 0.3964, 0.1095, 0.805], ["P", "1a", 0.6019, 0.9051, 0.3041], ["P", "1a", 0.8061, 0.3975, 0.107], ["P", "1a", 0.9045, 0.3072, 0.601], ["O", "1a", 0.0337, 0.8512, 0.2453], ["O", "1a", 0.1045, 0.2953, 0.4448], ["O", "1a", 0.1096, 0.7613, 0.9176], ["O", "1a", 0.1765, 0.9625, 0.3582], ["O", "1a", 0.2456, 0.0346, 0.8459], ["O", "1a", 0.2622, 0.6075, 0.4139], ["O", "1a", 0.2928, 0.4446, 0.1015], ["O", "1a", 0.3559, 0.1773, 0.96], ["O", "1a", 0.3555, 0.5362, 0.7446], ["O", "1a", 0.4128, 0.2656, 0.6058], ["O", "1a", 0.4455, 0.1038, 0.2906], ["O", "1a", 0.4598, 0.6721, 0.8708], ["O", "1a", 0.5342, 0.7466, 0.3509], ["O", "1a", 0.5991, 0.9514, 0.7908], ["O", "1a", 0.6045, 0.4132, 0.2615], ["O", "1a", 0.6706, 0.8683, 0.4595], ["O", "1a", 0.7469, 0.3564, 0.5315], ["O", "1a", 0.7618, 0.9181, 0.1089], ["O", "1a", 0.7923, 0.601, 0.9494], ["O", "1a", 0.8491, 0.2471, 0.0314], ["O", "1a", 0.8679, 0.4609, 0.672], ["O", "1a", 0.9176, 0.1102, 0.7588], ["O", "1a", 0.9487, 0.7942, 0.5986], ["O", "1a", 0.9598, 0.357, 0.1772]], "relaxed_in": "r²SCAN+U (U = 2.5 eV on Fe and 1 eV on V)", "starting_structure": "a calculated one from the Alexandria database"}, "ground_state": {"method": "r²SCAN+U", "program": "our DFT code", "energy_above_hull_meV_per_atom": 53, "magnetic_order": "ferrimagnetic", "kind_of_order_is_decided_in_this_method": false}, "notes_on_the_results": {"notes": ["What a shell has below the lowest energy that is counted, as in the 2s bands of N, O and F, is left out, so its count can be short. That limit may run through a band here, so the marks and centres of Sn 5p may depend on it.", "Within 1.5 eV of the Fermi level the density of states, per eV and atom and averaged over about 0.1 eV, is highest (0.86) at +1.05 eV. It stays above half of that from +0.93 to +1.23 eV. Unaveraged, it is under 0.002, as in a gap or a very light band, from about +0.12 to +0.93 eV.", "The remaining notes are on the crystal's structure and ground state.", "The crystal's structure is within 0.1 Å of space group R3.", "The crystal's relaxation began in space group R3 with 36 atoms in the primitive cell, and didn't keep that symmetry.", "The magnetic order is undecided, since the lowest states are too close to rank with confidence.", "The electrons with a U may settle in several states, and this is the lowest that a search found in this cell.", "The ground state's Fermi level lies about 0.1 eV above a gap of about 0.4 eV, with 1 electron between them for every 36 atoms, and less than 0.1 eV below a gap of about 0.9 eV, with 1 hole between them for every 36 atoms.", "The crystal comes out as a metal with its U, which suits insulators: a U favours moments, and an order of charges or orbitals that would open a gap can be missed."]}, "run_times": {"this_property": ["Our DFT code, r²SCAN+U single point with density of states (36 atoms, 5×5×5 k-mesh, 10×10×10 k-mesh for the density of states, spin-polarised): 23 min on 16 vCPUs (AMD EPYC)."]}}